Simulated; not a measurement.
{"formula": "Pd2Pt6Ga", "space_group": "P4_2/mnm", "property": "relaxed structure and formation energy", "method": {"name": "r²SCAN", "program": "our DFT code", "known_error": "On alloys and other crystals with few anions or none in our tests, it missed measured formation enthalpies by 0.05 eV per atom and volumes by 1.5% on average. Its competing phases and elements may have used any of our builds. Put on one zero, their energies agreed within 0.13 meV per atom in nine of ten, but about one magnetic run in fifty ended in another state."}, "notes": ["A learned potential took the relaxation's first steps, and DFT finished it. No distortion of lower symmetry was looked for, except any that an order of spins or orbitals brings, so the crystal may be unstable against one.", "The values with spin–orbit coupling rest on a further run, with no atom moved. All the others leave it out. In our tests on six compounds, our DFT code and VASP differed by 0.01 eV per atom on average in the coupling's effect on the formation energy.", "The hull is built from a list of measured and predicted phases of these elements, in the same method. Most of those were relaxed by a learned potential and then loosely by DFT, which in a few left the potential's cell as it was.", "In our tests the cohesive energies of 22 transition metals missed by 0.4 eV per atom on average, and a compound carries its elements' errors in proportion.", "The states at the Fermi level are averaged over about 0.1 eV.", "A label such as Pt1 counts that element's sites, in the structure's order.", "The formation energy is relative to fcc Pd (ferromagnetic in r²SCAN, unlike the real metal; the moments lower that metal by about 10 meV per Pd atom), fcc Pt and α-Ga.", "Our list of phases has no other structure of this formula, so none was compared."], "values": {"formation_energy_eV_per_atom": -0.233, "energy_above_hull_meV_per_atom": 1, "cohesive_energy_eV_per_atom": 5.25, "band_gap_eV": 0.0, "states_at_fermi_level_per_eV_per_atom": 0.98, "unenhanced_sommerfeld_coefficient_mJ_per_K2_per_mol_of_atoms": 2.3, "density_g_per_cm3": 17.88, "volume_Å3_per_atom": 15.0, "magnetic_order": "none", "formation_energy_with_spin_orbit_eV_per_atom": -0.221, "band_gap_with_spin_orbit_eV": 0.0, "states_at_fermi_level_with_spin_orbit_per_eV_per_atom": 0.99, "dimensions_of_bonding": 3, "is_polar": false, "nearest_neighbours_Å": {"Pd–Ga": 2.72, "Pd–Pt": 2.72, "Pt–Pt": 2.74}, "neighbours": {"Pd": "2 Ga at 2.72 Å and 10 Pt at 2.72 to 2.82 Å [cuboctahedron]", "Pt1": "4 Pd (2 at 2.72 and 2 at 2.82 Å), 6 Pt (4 at 2.74 and 2 at 2.81 Å) and 2 Ga at 2.76 Å [cuboctahedron]", "Pt2": "8 Pt at 2.74 to 2.82 Å, 1 Ga at 2.75 Å and 3 Pd (2 at 2.77 and 1 at 2.79 Å) [cuboctahedron]", "Ga": "4 Pd at 2.72 Å and 8 Pt (4 at 2.75 and 4 at 2.76 Å) [cuboctahedron]"}, "shortest_distances_of_other_pairs_Å": {"Pd–Pd": 3.79, "Ga–Ga": 3.9}, "lowest_mixture_of_other_formulas": [{"formula": "Pd3Pt5", "space_group": "R-3m", "share_of_atoms": 0.558, "formation_energy_eV_per_atom": -0.036, "structure_is_from": "Alexandria"}, {"formula": "Pt3Ga", "space_group": "P4/mbm", "share_of_atoms": 0.424, "formation_energy_eV_per_atom": -0.48, "structure_is_from": "the Materials Project"}, {"formula": "Pd13Ga5", "space_group": "C2/m", "share_of_atoms": 0.018, "formation_energy_eV_per_atom": -0.558, "structure_is_from": "the Materials Project"}], "energy_above_that_mixture_meV_per_atom": 1}, "structure": {"cell": {"a": 8.317, "c": 3.902}, "sites": [["Pd", "4f", 0.339, 0.339, 0], ["Pt", "4g", 0.334, 0.666, 0], ["Pt", "8i", 0.0034, 0.3305, 0], ["Ga", "2a", 0, 0, 0]], "relaxed_in": "r²SCAN", "before_relaxation": {"source": "a guess, made by putting other elements into another crystal's structure, and relaxing or resizing it with learned potentials", "space_group": "P4_2/mnm", "cell": {"a": 8.358, "c": 3.883}, "sites": [["Pd", "4f", 0.3495, 0.3495, 0], ["Pt", "4g", 0.3254, 0.6746, 0], ["Pt", "8i", 0.0087, 0.3303, 0], ["Ga", "2a", 0, 0, 0]]}}, "notes_on_the_results": {"notes": ["No lower state came from starting with parallel or opposed spins."]}, "run_times": {"relaxation_and_ground_state": ["The learned potential PET-MAD, first guess at the structure, which DFT may not use (18 atoms): 10 s on 4 vCPUs (Intel Xeon).", "Our DFT code, r²SCAN single point, 10 runs (18 atoms): from 27 s (160 k-points, light settings) to 63 s (108 k-points, spin-polarised, light settings) on 4 vCPUs (Intel Xeon), summing to 7.4 min.", "Our DFT code, r²SCAN single point, 10 runs: from 7 s (18 atoms, 108 k-points, spin-polarised, light settings) to 74 s (36 atoms, 81 k-points, spin-polarised, light settings) on 16 vCPUs, summing to 4.2 min.", "Our DFT code, r²SCAN relaxation, 2 runs (18 atoms): 24 s (160 k-points, 6 steps) and 27 s (350 k-points, 5 steps) on 16 vCPUs.", "Our DFT code, r²SCAN single point with band energies (18 atoms, 160 k-points, bands at 109 k-points): 38 s on 16 vCPUs (Intel Xeon).", "Our DFT code, r²SCAN single point with density of states (18 atoms, 64 k-points, 512-point k-mesh for the density of states): 8 s on 16 vCPUs (AMD EPYC).", "Our DFT code, r²SCAN+SOC single point with density of states (18 atoms, 64 k-points, 512-point k-mesh for the density of states): 46 s on 16 vCPUs (AMD EPYC).", "Together these used 2.3 vCPU-hours."]}}